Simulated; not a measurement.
{"formula": "Yb2IrIn8", "space_group": "P4/mmm", "property": "relaxed structure and formation energy", "method": {"name": "r²SCAN", "program": "dft", "known_error": "On alloys and other crystals with few anions or none in our tests, it missed measured formation enthalpies by 0.05 eV per atom and volumes by 1.5% on average."}, "notes": ["A learned potential took the relaxation's first steps, and DFT finished it. No distortion of lower symmetry was looked for, except any that an order of spins or orbitals brings, so the crystal may be unstable against one.", "The values with spin–orbit coupling rest on a further run, with no atom moved. All the others leave it out.", "The hull is built from a list of measured and predicted phases of these elements, in the same method. Most of those were relaxed by a learned potential and then loosely by DFT, which in a few left the potential's cell as it was.", "In our tests the cohesive energies of 22 transition metals missed by 0.4 eV per atom on average, and a compound carries its elements' errors in proportion.", "The states at the Fermi level are averaged over about 0.1 eV.", "A label such as In1 counts that element's sites, in the structure's order.", "The formation energy is relative to fcc Yb, fcc Ir and tetragonal In.", "Our list of phases has no other structure of this formula, so none was compared.", "r²SCAN binds trivalent Yb too weakly, by about 0.6 eV for each Yb atom beyond its usual error, and divalent YbCl₂ by 0.4, in our tests against measurement. It also puts Yb's filled 4f levels too high, which narrows the gap of a compound of divalent Yb or closes it."], "structure": {"cell": {"a": 4.617, "c": 12.083}, "sites": [["Yb", "2g", 0, 0, 0.3077], ["Ir", "1a", 0, 0, 0], ["In", "2e", 0, 0.5, 0.5], ["In", "2h", 0.5, 0.5, 0.3079], ["In", "4i", 0, 0.5, 0.124]], "relaxed_in": "r²SCAN", "before_relaxation": {"source": "a calculated one from the Materials Project", "space_group": "P4/mmm", "cell": {"a": 4.68, "c": 12.201}, "sites": [["Yb", "2g", 0, 0, 0.3067], ["Ir", "1a", 0, 0, 0], ["In", "2e", 0, 0.5, 0.5], ["In", "2h", 0.5, 0.5, 0.3061], ["In", "4i", 0, 0.5, 0.1239]]}}, "values": {"formation_energy_eV_per_atom": -0.468, "energy_above_hull_meV_per_atom": 1, "cohesive_energy_eV_per_atom": 3.23, "band_gap_eV": 0.0, "states_at_fermi_level_per_eV_per_atom": 0.37, "unenhanced_sommerfeld_coefficient_mJ_per_K2_per_mol_of_atoms": 0.88, "density_g_per_cm3": 9.39, "volume_Å3_per_atom": 23.42, "magnetic_order": "none", "formation_energy_with_spin_orbit_eV_per_atom": -0.472, "band_gap_with_spin_orbit_eV": 0.0, "states_at_fermi_level_with_spin_orbit_per_eV_per_atom": 0.51, "dimensions_of_bonding": 3, "is_polar": false, "nearest_neighbours_Å": {"Ir–In": 2.75, "In–In": 3.0, "Yb–In": 3.2}, "neighbours": {"Yb": "12 In (4 at 3.20, 4 at 3.26 and 4 at 3.28 Å)", "Ir": "8 In at 2.75 Å [cube]", "In1": "8 In (4 at 3.26 and 4 at 3.27 Å) and 4 Yb at 3.28 Å [cuboctahedron]", "In2": "8 In (4 at 3.20 and 4 at 3.27 Å) and 4 Yb at 3.26 Å [cuboctahedron]", "In3": "2 Ir at 2.75 Å, 7 In (1 at 3.00, 2 at 3.20 and 4 at 3.26 Å) and 2 Yb at 3.20 Å"}, "shortest_distances_of_other_pairs_Å": {"Yb–Ir": 3.72}, "lowest_mixture_of_other_formulas": [{"formula": "YbIrIn5", "space_group": "P4/mmm", "share_of_atoms": 0.636, "formation_energy_eV_per_atom": -0.46, "structure_is_from": "the Materials Project"}, {"formula": "YbIn3", "space_group": "Pm-3m", "share_of_atoms": 0.364, "formation_energy_eV_per_atom": -0.484, "structure_is_from": "the Materials Project"}], "energy_above_that_mixture_meV_per_atom": 1}, "notes_on_the_results": {"notes": ["The relaxed crystal is itself among the listed phases, one from the Materials Project, and the Materials Project or the COD lists a sample in its space group.", "No lower state came from starting with parallel or opposed spins."]}, "run_times": {"relaxation_and_ground_state": ["r²SCAN single point, 6 runs (11 atoms): from 17 s (128 k-points, light settings) to 2.2 min (128 k-points, spin-polarised, light settings) on 4 vCPUs (AMD EPYC), summing to 5.4 min.", "r²SCAN single point, 4 runs (22 atoms, 64 k-points, spin-polarised, light settings): 25 to 75 s each on 16 vCPUs (AMD EPYC), summing to 3.3 min.", "r²SCAN relaxation (11 atoms, 128 k-points, 6 steps): 55 s on 16 vCPUs (AMD EPYC).", "r²SCAN single point with band energies (11 atoms, 196 k-points, bands at 101 k-points): 16 s on 16 vCPUs (AMD EPYC).", "r²SCAN single point with density of states (11 atoms, 147 k-points, 1,176-point k-mesh for the density of states): 15 s on 16 vCPUs (AMD EPYC).", "r²SCAN+SOC single point with density of states (11 atoms, 147 k-points, 1,176-point k-mesh for the density of states): 3.6 min on 16 vCPUs (AMD EPYC).", "Together these used 2.6 vCPU-hours."]}}